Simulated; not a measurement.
{"guest": "Zr", "face": "Ni(111)", "about": "Zr in place of Ni, from the face inwards. That bears on whether it gathers at the face of a growing film of Ni, or is buried in it.", "method": "Plane-wave PAW DFT in VASP 6.6.1, with its usual datasets at 450 eV. rev-vdW-DF2 made the structures, from the proposals of the learned potential PET-MAD. RPBE, BEEF-vdW and r²SCAN+rVV10 are single points on those, with all lengths scaled to each one's own lattice. The face is an ideal one, in a small cell with no other defect, and energies are electronic unless they say otherwise. The slab is Ni54, 10.1 Å thick with its lowest 18 atoms held, in a cell of 0.48 nm² by 23.6 Å. Its k-mesh is 3×3 for structures and 5×5 for energies, which are extrapolated from a Gaussian smearing of 0.2 eV, and have a dipole correction. The slab is a ferromagnet in every run, and rev-vdW-DF2's nonlocal term has its form for spin. Against rev-vdW-DF2's, lengths are +1.8% in RPBE, +1.2% in BEEF-vdW, -0.6% in r²SCAN+rVV10. The guest is counted from solid Zr, and the atom that it replaces from ferromagnetic solid Ni.", "search": "One Ni atom was replaced in each of 3 of its planes. At each site, PET-MAD relaxed 32 starts up to 1.5 Å off the site, and DFT the lowest one or two that stayed within 2.4 Å of it and left the other atoms on theirs. Any structure in which whole planes of the film had slid was set aside, even if lower, since these values are for the unfaulted film. The guest may be lower between the atoms, on top of the face, or where a neighbour has filled the site, none of which is sought here, and nor is any barrier.", "known_errors": ["Our check against measurements, mostly quoted ones, had only lone atoms in pure metals, with no halogen and only two on a lattice site. It added the interstitials' zero-point energies. For the deepest H's energy against the enthalpy of solution in the bulk, in 14 cases (H), rev-vdW-DF2 was off by a mean 0.11 eV (24% of their mean size), and by 21% in the changes between them, which met our mark. The first figure is 42% in RPBE, 52% in BEEF-vdW and 23% in r²SCAN+rVV10. For the face's state against the deepest, beside the enthalpy of segregation, in 15 cases (C, S, Si and H), rev-vdW-DF2 was off by a mean 0.29 eV (23% of their mean size), and by 56% in the changes between them, which missed our mark. The first figure is 25% in RPBE, 25% in BEEF-vdW and 30% in r²SCAN+rVV10. Those on a lattice site were off by 0.70 eV (50%) and 0.75 eV (79%), against measurements that we had marked beforehand as weak.", "In random samples, the differences between a case's states and tops moved by a mean 0.01 eV (1% of their mean size) and at most 0.10 eV, in 174 cases, with two more k-points each way in rev-vdW-DF2. Lone atoms' formation energies then moved by a mean 0.01 eV (1% of their mean size) and at most 0.14 eV, in 171 cases. The Bader charges' grid wasn't tested.", "Our DFT code, a second code with its own datasets, differed on the energies between states and tops by a mean 0.02 eV (1% of their mean size) and at most 0.14 eV, in 122 cases, and in r²SCAN+rVV10 by a mean 0.02 eV (1% of their mean size) and at most 0.15 eV, in 122 cases. It didn't repeat the formation energies.", "On lattice sites, a larger slab moved those differences in rev-vdW-DF2 by a mean 0.11 eV (13% of their mean size) and at most 0.53 eV, in 18 cases, and the formation energies by a mean 0.09 eV (5% of their mean size) and at most 0.59 eV, in 20 cases.", "Between the atoms, a larger slab moved those differences in rev-vdW-DF2 by a mean 0.08 eV (4% of their mean size) and at most 0.37 eV, in 9 cases, and the formation energies by a mean 0.05 eV (4% of their mean size) and at most 0.20 eV, in 9 cases.", "With three times the starts, on the same potential, 1 of 119 states and 1 of 15 tops were new or over 0.05 eV lower."], "sites": [{"site_under_the_outermost_atoms_Å": 0.0, "the_guest_lies": "in the site", "formation_energy_eV": {"rev-vdW-DF2": -1.62, "RPBE": -1.36, "BEEF-vdW": -1.38, "r²SCAN+rVV10": -1.24, "range": "0.38 eV, 27% of their mean size", "signs": "agree"}, "energy_over_that_at_4.0_Å_eV": {"rev-vdW-DF2": -0.73, "RPBE": -0.55, "BEEF-vdW": -0.51, "r²SCAN+rVV10": -0.85, "range": "0.34 eV, 52% of their mean size", "signs": "agree"}, "in_rev-vdW-DF2": {"move_off_the_site_Å": 0.45, "height_over_the_clean_face's_outermost_atoms_Å": 0.45, "nearest_neighbours_Å": {"Ni": [2.55, 2.55, 2.55, 2.55, 2.55, 2.55, 2.79, 2.79, 2.79]}, "bader_charge_e": 1.36, "largest_move_of_a_film_atom_Å": 0.05, "change_of_the_cell's_moment_μB": -3.6, "it_and_its_neighbours_Å": "Zr 0.00 0.00 0.45; Ni -1.26 -2.17 0.01; Ni 1.26 -2.17 0.01; Ni -2.51 -0.01 0.01; Ni 2.51 -0.01 0.01; Ni 1.25 2.18 0.01; Ni -1.25 2.18 0.01; Ni 1.23 0.71 -1.95; Ni 0.00 -1.42 -1.95; Ni -1.23 0.71 -1.95"}}, {"site_under_the_outermost_atoms_Å": 2.0, "the_guest_lies": "in the site", "formation_energy_eV": {"rev-vdW-DF2": -1.25, "RPBE": -1.14, "BEEF-vdW": -1.2, "r²SCAN+rVV10": -0.66, "range": "0.59 eV, 56% of their mean size", "signs": "agree"}, "energy_over_that_at_4.0_Å_eV": {"rev-vdW-DF2": -0.36, "RPBE": -0.33, "BEEF-vdW": -0.33, "r²SCAN+rVV10": -0.26, "range": "0.10 eV, 31% of their mean size", "signs": "agree"}, "in_rev-vdW-DF2": {"move_off_the_site_Å": 0.18, "height_over_the_clean_face's_outermost_atoms_Å": -1.81, "nearest_neighbours_Å": {"Ni": [2.51, 2.51, 2.51, 2.51, 2.51, 2.51, 2.53, 2.53, 2.53, 2.65, 2.65, 2.65]}, "bader_charge_e": 1.41, "largest_move_of_a_film_atom_Å": 0.26, "change_of_the_cell's_moment_μB": -4.1, "it_and_its_neighbours_Å": "Zr 0.00 0.00 -1.81; Ni -2.51 0.00 -1.96; Ni -1.26 -2.17 -1.96; Ni -1.25 2.17 -1.96; Ni 1.25 2.17 -1.96; Ni 1.26 -2.17 -1.96; Ni 2.51 0.00 -1.96; Ni -1.27 -0.74 0.25; Ni 0.00 1.47 0.25; Ni 1.28 -0.74 0.25; Ni -1.25 0.72 -4.03; Ni 0.00 -1.45 -4.03; Ni 1.26 0.72 -4.03"}}, {"site_under_the_outermost_atoms_Å": 4.0, "the_guest_lies": "in the site", "formation_energy_eV": {"rev-vdW-DF2": -0.9, "RPBE": -0.81, "BEEF-vdW": -0.87, "r²SCAN+rVV10": -0.4, "range": "0.50 eV, 67% of their mean size", "signs": "agree"}, "in_rev-vdW-DF2": {"move_off_the_site_Å": 0.08, "height_over_the_clean_face's_outermost_atoms_Å": -3.93, "nearest_neighbours_Å": {"Ni": [2.51, 2.51, 2.51, 2.52, 2.52, 2.52, 2.57, 2.57, 2.57, 2.58, 2.58, 2.58]}, "bader_charge_e": 1.38, "largest_move_of_a_film_atom_Å": 0.18, "change_of_the_cell's_moment_μB": -3.9, "it_and_its_neighbours_Å": "Zr 0.00 0.00 -3.93; Ni -1.26 -2.17 -3.95; Ni 1.26 -2.17 -3.95; Ni -2.51 0.00 -3.95; Ni 2.52 0.00 -3.95; Ni -1.25 2.18 -3.95; Ni 1.25 2.18 -3.95; Ni -1.27 -0.73 -1.82; Ni 1.27 -0.73 -1.82; Ni 0.00 1.47 -1.82; Ni 0.00 -1.46 -6.05; Ni -1.26 0.73 -6.05; Ni 1.26 0.73 -6.05"}}], "run_times": ["rev-vdW-DF2 single points on a crystal at several volumes in VASP, 2 runs (1 to 2 atoms): 289 to 356 s each on 16 vCPUs (AMD EPYC, Intel Xeon).", "RPBE single points on a crystal at several volumes in VASP, 2 runs (1 to 2 atoms): 41 to 52 s each on 16 vCPUs (AMD EPYC, Intel Xeon).", "BEEF-vdW single points on a crystal at several volumes in VASP, 2 runs (1 to 2 atoms): 356 to 380 s each on 16 vCPUs (AMD EPYC, Intel Xeon).", "r²SCAN+rVV10 single points on a crystal at several volumes in VASP, 2 runs (1 to 2 atoms): 106 to 272 s each on 16 vCPUs (AMD EPYC).", "a search with the learned potential PET-MAD, 4 runs (54 atoms): 61 to 89 s each on 16 vCPUs (AMD EPYC).", "rev-vdW-DF2 relaxation of a slab in VASP, with the learned potential PET-MAD choosing the steps, 5 runs (54 atoms): 1,175 to 2,274 s each on 16 vCPUs (AMD EPYC, Intel Xeon).", "rev-vdW-DF2 single point on a slab in VASP, with Bader's charges by critic2, 8 runs (54 atoms): 2,061 to 5,919 s each on 16 vCPUs (AMD EPYC, Intel Xeon).", "RPBE, BEEF-vdW and r²SCAN+rVV10 single points on a slab in VASP, 4 runs (54 atoms): 6,075 to 14,018 s each on 16 vCPUs (AMD EPYC)."]}